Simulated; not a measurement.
{"formula": "La3Ag2Ga9", "space_group": "Immm", "property": "plasma frequency and Fermi velocity", "method": {"name": "r²SCAN", "program": "The DFT code and BoltzTraP2 26.3.1", "known_error": "In our tests on 28 metals, its plasma frequencies missed the measured ones by 13% in the median and were mostly too high, most of all in the magnets Fe and FeSn, at 1.7 and 2.6 times the measured."}, "notes": ["BoltzTraP2 interpolated the bands from 2236 irreducible k-points. The sums over the Fermi surface are at 300 K, without spin–orbit coupling. The plasma frequency is Drude's, unscreened. All electrons are taken to have one mean free path λ, which isn't calculated. Correlations that make electrons heavier are left out."], "structure": {"cell": {"a": 4.415, "b": 9.86, "c": 13.242}, "sites": [["La", "2a", 0, 0, 0], ["La", "4i", 0, 0, 0.3175], ["Ag", "4h", 0, 0.2231, 0.5], ["Ga", "2d", 0.5, 0, 0.5], ["Ga", "8l", 0, 0.2703, 0.1416], ["Ga", "8l", 0, 0.3703, 0.3315]], "relaxed_in": "r²SCAN", "starting_structure": "a calculated one from the Alexandria database"}, "values": {"plasma_frequency_eV": 3.44, "rms_fermi_velocity_1e5_m_per_s": 5.35, "resistivity_times_mean_free_path_1e-16_ohm_m2": 24.1, "lowest_plasma_frequency_eV": 3.01, "highest_plasma_frequency_eV": 3.77, "resistivity_times_mean_free_path_along_best_axis_1e-16_ohm_m2": 21.7, "resistivity_times_mean_free_path_along_worst_axis_1e-16_ohm_m2": 28.7}, "ground_state": {"method": "r²SCAN", "program": "dft", "energy_above_hull_meV_per_atom": 53, "magnetic_order": "none"}, "notes_on_the_results": {"notes": ["The plasma frequency is 3.77 eV along c, 3.50 along a and 3.01 along b, with a root mean square of 3.44. On their own k-mesh, these sums have 0.33 states per eV and atom at the Fermi level.", "The resistivity times λ is 21.7 × 10⁻¹⁶ Ω m² along c, 23.1 along a and 28.7 along b, with a harmonic mean of 24.1."]}, "run_times": {"this_property": ["r²SCAN single point with band energies, 10 runs (14 atoms, 160 k-points): from 12 s (bands at 54 k-points) to 64 s (bands at 818 k-points) on 16 vCPUs, summing to 6.8 min.", "BoltzTraP2, band interpolation and Boltzmann transport, 5 runs (14 atoms, 5 bands): from 2 s (54 irreducible k-points) to 23 s (2,236 irreducible k-points) on 4 vCPUs (AMD EPYC), summing to 35 s.", "Together these used 1.9 vCPU-hours."]}}